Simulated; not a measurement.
{"formula": "CsRbPuBr6", "space_group": "P-31c", "property": "band gap", "method": {"name": "HSE06, without phonons or spin–orbit coupling", "program": "dft", "known_error": "We have no test on such magnets, and in our tests on four magnetic dioxides of actinides HSE06 missed the measured gap by 0.3 eV on average."}, "notes": ["Spin–orbit coupling, which is left out, splits a partly filled f shell, and may change this gap markedly.", "The remaining notes are on the crystal's structure and ground state.", "A partly filled 5f shell has several states in r²SCAN, and a calculation can end in one that is up to 0.1 eV per atom above the lowest, with another gap and another ranking of the magnetic orders.", "r²SCAN puts the filled 5f levels of plutonium too high and the empty ones too low, so the real gap may be much wider than r²SCAN's, as it was by 1.5 to 2 eV in our tests of three dioxides.", "r²SCAN+rVV10 can choose the wrong magnetic order, or give one to a crystal that really has none."], "caution": "The crystal's structure or ground state is in some doubt; see the notes after the results.", "structure": {"cell": {"a": 8.447, "c": 12.544}, "sites": [["Cs", "2b", 0, 0, 0], ["Rb", "2c", "1/3", "2/3", 0.25], ["Pu", "2d", "2/3", "1/3", 0.25], ["Br", "12i", 0.0595, 0.4027, 0.6252]], "relaxed_in": "r²SCAN+rVV10", "starting_structure": "a calculated one from the Alexandria database"}, "values": {"band_gap_eV": 2.2, "gap_type": "direct", "valence_top_at": "Γ", "conduction_bottom_at": "Γ", "least_direct_gap_eV": 2.2, "band_gap_with_spin_orbit_eV": null}, "ground_state": {"method": "r²SCAN+rVV10", "program": "dft", "energy_above_hull_meV_per_atom": 77, "band_gap_eV": 1.03, "band_gap_with_spin_orbit_eV": 0.95, "magnetic_order": "ferromagnetic", "kind_of_order_is_decided_in_this_method": false}, "notes_on_the_results": {"notes": ["Both edges belong to the majority spin.", "HSE06 with spin–orbit coupling isn't set up here for magnets. The change that the coupling makes in r²SCAN+rVV10 would leave a gap of 2.12 eV, but what it does to this partly filled shell there needn't hold in HSE06.", "The remaining notes are on the crystal's structure and ground state.", "The ground state's moments on plutonium are the spins alone, without the orbital moments that spin–orbit coupling brings. The real moments on plutonium, and their order, may be quite different, or they may vanish.", "The magnetic order is undecided, since the lowest states are too close to rank with confidence.", "A distortion to a lower symmetry strains the crystal by up to 1.1% and shifts atoms by up to 0.04 Å, which is averaged out in the structure that is given.", "A run with spin–orbit coupling can settle in several states, so it was started both afresh and from the saved density of a run without the coupling. The start from the density gives the values with the coupling, since it ended 8 meV per Pu atom below the fresh start, which had a gap of 1.07 eV. These starts can't rule out a still lower state. Each run that read the density was on the DFT code, and its time includes a repeat of the run that saved it."]}, "run_times": {"this_property": ["HSE06 single point with band energies, 2 runs (18 atoms, 12 k-points, bands at 5 k-points, spin-polarised): 12 to 22 min each on 32 vCPUs (Intel Xeon).", "PBEsol+U single point, 2 runs (18 atoms, 3 k-points, spin-polarised): 24 s to 4.0 min each on 4 vCPUs (Intel Xeon).", "PBEsol+U search for the lowest filling of the orbitals (18 atoms, 3 k-points, spin-polarised, light settings): 2.9 min on 4 vCPUs (Intel Xeon).", "Together these used 19 vCPU-hours."]}}